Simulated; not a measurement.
{"formula": "Rb2LiYbF6", "space_group": "Fm-3m", "property": "Bader charges", "method": {"name": "r²SCAN, with Bader's analysis of the density", "program": "our DFT code", "known_error": "In our tests on over 100 crystals, our DFT code's and VASP's mean charges of an element differed by 0.01 e in the median, and by about 0.3 e at most, in perchlorates, where our DFT code's match a calculation with all the electrons."}, "notes": ["A Bader charge is not an oxidation state: in a salt it's usually smaller, and in an alloy it also counts how the atoms share the space.", "Our own script averages the atoms' charges, and gives any maximum of the density on a bond between two like atoms of a non-metal or metalloid to those atoms.", "The values leave out spin–orbit coupling.", "The remaining notes are on the crystal's structure and ground state.", "r²SCAN binds trivalent Yb too weakly, by about 0.6 eV for each Yb atom beyond its usual error, and divalent YbCl₂ by 0.4, in our tests against measurement. It also puts Yb's filled 4f levels too high, which narrows the gap of a compound of divalent Yb or closes it.", "Beside the open 4f shell of trivalent Ce, Eu or Yb, the gap in r²SCAN usually opens at the 4f levels, and was 4 to 8 times too narrow in our tests on five oxides.", "With spin–orbit coupling a gap in r²SCAN is usually too narrow, so it needn't be nearer the real one than the gap without.", "r²SCAN can choose the wrong magnetic order, or give one to a crystal that really has none."], "caution": "The crystal's structure or ground state is in some doubt; see the notes after the results.", "structure": {"cell": {"a": 8.477}, "sites": [["Rb", "8c", 0.25, 0.25, 0.25], ["Li", "4a", 0, 0, 0], ["Yb", "4b", 0.5, 0.5, 0.5], ["F", "24e", 0.2479, 0, 0]], "relaxed_in": "r²SCAN", "starting_structure": "a guess, made by putting other elements into another crystal's structure, and relaxing or resizing it with learned potentials"}, "values": {"mean_charges_e": {"Rb": 0.9, "Li": 0.93, "Yb": 2.28, "F": -0.83}, "mean_basin_volumes_Å3": {"Rb": 23.2, "Li": 3.2, "Yb": 11.8, "F": 15.1}}, "ground_state": {"method": "r²SCAN", "program": "our DFT code", "energy_above_hull_meV_per_atom": 2, "magnetic_order": "ferromagnetic", "kind_of_order_is_decided_in_this_method": false}, "notes_on_the_results": {"notes": ["The remaining notes are on the crystal's structure and ground state.", "The magnetic order is undecided, since the lowest states are too close to rank with confidence.", "A distortion to a lower symmetry strains the crystal by up to 0.4%, which is averaged out in the structure that is given."]}, "run_times": {"this_property": ["Our DFT code, r²SCAN single point with Bader charges (10 atoms, 7×7×7 k-mesh, spin-polarised): 53 s on 4 vCPUs (Intel Xeon)."]}}